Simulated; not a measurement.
{"material": "amorphous SiO₂/largely crystalline HfO₂ with an oxide layer of 50% Lu and 50% Nb, at 3.6×10¹⁴ cations/cm²", "family": "thinner and thicker dipole layers between amorphous silica and largely crystalline hafnia", "design": {"dopant": "Lu", "codopant": "Nb", "share": 50, "cations": 4}, "added_cations_1e14_per_cm2": {"Lu": 1.81, "Nb": 1.81}, "method": "Learned potentials made this structure. NEP89 quenched the two films, and PET-MAD relaxed them, and then, with every mass set to 25 u, melted the middle of the stack at 5000 K, held it at 3200 K for 4.5 ps, cooled it to 1400 K in 9 ps and then to 100 K, and relaxed it. r²SCAN at 500 eV (PAW, Γ point, dipole correction) then relaxed it for up to 12 steps, towards 0.12 eV/Å. Atoms tagged 0 stayed where the potentials put them, and those tagged 2 moved as one body. The undoped stacks' and crystalline oxides' values were calculated beforehand in the DFT code, with the same PAW files. A threshold shift is the vacuum step of a blank, which is the same stack with a layer of HfO₂, less this stack's. The blank's layer has as many cations as this one. What HSE06 adds to the blank is taken from a blank with eight. No cell was tested for whether bonds still join the silica to the hafnia.", "check_against_measurements": "At this dose the method failed its check. With La, Al and Y, mean shifts from the blank were 0.165 V off, where predicting no shift gives 0.166, though the three came out in the measured order. From the stack with no layer, which wasn't the check's zero, they were 0.05 V off. The measured values were interpolated or scaled from other doses, and the other elements and quantities are unchecked at this one. No measured shift was compared for Lu. No measured shift was compared for Nb.", "limits": "There is no silicon channel, gate metal or fixed charge, and the layer was put at the interface by hand. The potentials have no explicit long-range electrostatics. PET-MAD's energies favour large dipoles more than r²SCAN's do, so it probably exaggerates differences between layers. The slab's free faces can set its gap. The melt's height is fixed by an assumed volume for each oxide, which the added thickness mostly repeats.", "note": "This is one small glass. Its step scatters from glass to glass by 0.6 to 1.2 V, depending on the layer, so only the mean of many is a prediction. A state's shares are as the DFT code divides it among the atoms, and another division would give other shares.", "zero_of_the_shifts": "The blank only adds HfO₂ to HfO₂, which should shift nothing, yet its vacuum step lies 0.21 ± 0.05 V from that of the stack with no layer, for an unknown cause. So the zero of these shifts is unsure by about that much, and those from the blank were mostly more negative than the measured ones. This layer's mean shift is negative from the blank and positive from the stack with no layer, so the calculation doesn't show which way it moves a threshold.", "threshold_shift_of_all_cells_V": {"mean": -0.045, "standard_error": 0.076, "cells": 127, "mean_from_the_stack_with_no_layer": 0.175}, "r2SCAN": {"vacuum_step_hafnia_less_silica_eV": -1.837, "slab_gap_eV": 3.745, "highest_filled_state_shares": {"O": 0.88, "Si": 0.02, "Hf": 0.02, "Lu": 0.09, "Nb": 0.0}, "lowest_empty_state_shares": {"O": 0.33, "Si": 0.02, "Hf": 0.01, "Lu": 0.01, "Nb": 0.63}, "threshold_shift_V": 1.076, "largest_force_left_eV_per_angstrom": 0.088, "dopants": {"Lu": {"effective_coordination_number": 5.08, "oxygen_bond_angstrom": 2.182, "share_of_its_oxygens_on_Si": 0.45, "share_of_its_oxygens_on_Hf": 0.82}, "Nb": {"effective_coordination_number": 4.96, "oxygen_bond_angstrom": 1.938, "share_of_its_oxygens_on_Si": 0.36, "share_of_its_oxygens_on_Hf": 0.73}}, "Si_O_Si_bridges": 41, "oxygens_on_one_Si": 14, "O_O_bonds": 0}, "structure_from_the_learned_potentials": {"cell_angstrom": [10.5, 10.5, 28.0], "elements": "O Si O O O Si Si Si Si O O Si O O Si O O Si O O O Si O O O O O Si Si Si O O O O O Si O Si O Si O O O Si Si O O O Si Si O O Si O Si O O O O O O Si O O Si O O O O O O Si Hf O O Hf O Hf O Hf O O Hf O Hf O O O O O Hf Hf Hf O O Hf O O O Hf O Hf O Hf O O O O Hf Hf Hf Hf O Hf O O O Hf O O O O O Hf O Hf O O O O Hf O O O O Hf O O O O O Hf O O Lu O O Lu O O O O Nb O Nb O", "tags": "000101101000011110101101111000110100010111000001100111101000011001010111222211211122221111112221221122221111221112222112212122111112211121222211111111111111", "positions_angstrom": [[9.705, 2.914, 5.256], [5.353, 4.503, 6.667], [2.316, 9.972, 5.78], [6.184, 3.831, 10.562], [0.91, 6.389, 7.596], [4.449, 9.004, 15.767], [5.22, 0.567, 12.762], [0.956, 6.766, 5.997], [2.187, 7.341, 11.582], [6.154, 0.969, 7.862], [7.594, 1.298, 5.694], [10.492, 2.656, 8.406], [0.578, 3.699, 7.311], [7.458, 8.778, 10.152], [5.015, 2.766, 10.839], [1.56, 7.226, 10.057], [2.321, 10.098, 10.079], [9.18, 1.547, 6.032], [4.958, 9.953, 10.015], [6.654, 5.392, 6.287], [5.356, 0.88, 14.283], [3.629, 9.754, 10.947], [1.204, 1.643, 8.784], [0.912, 2.277, 16.95], [4.937, 3.131, 16.812], [5.694, 1.876, 11.955], [4.312, 8.143, 17.2], [7.882, 5.614, 7.293], [3.874, 9.891, 6.317], [2.011, 6.292, 8.782], [8.004, 0.965, 16.905], [6.367, 6.373, 9.866], [5.508, 2.968, 6.15], [2.724, 5.847, 11.922], [10.183, 0.298, 5.683], [0.75, 9.684, 6.246], [4.953, 0.424, 5.614], [7.744, 7.267, 9.614], [9.308, 1.839, 7.631], [2.516, 4.512, 11.051], [10.32, 0.063, 10.227], [3.711, 3.528, 11.374], [0.666, 5.363, 5.174], [6.073, 1.426, 6.296], [3.725, 6.947, 6.479], [9.153, 5.271, 6.448], [5.13, 4.514, 8.288], [2.252, 4.827, 9.472], [0.59, 3.373, 15.846], [10.303, 4.247, 5.989], [4.221, 5.457, 6.022], [9.703, 2.671, 9.901], [1.077, 0.082, 9.203], [8.386, 8.823, 12.722], [6.322, 4.845, 9.355], [3.804, 10.355, 7.881], [8.038, 0.617, 11.115], [2.442, 7.147, 5.543], [4.506, 8.368, 6.242], [0.769, 9.697, 7.879], [0.193, 8.203, 5.78], [7.536, 9.607, 11.559], [6.13, 9.805, 12.321], [7.91, 7.113, 7.943], [4.909, 0.551, 8.831], [3.505, 8.254, 11.496], [7.689, 4.542, 8.514], [4.497, 1.941, 9.544], [3.37, 6.848, 8.076], [1.192, 3.796, 11.65], [8.973, 6.697, 10.453], [9.466, 1.307, 10.821], [0.913, 6.521, 22.388], [0.905, 2.519, 20.819], [0.913, 5.044, 21.004], [4.411, 1.267, 22.4], [9.86, 6.582, 18.637], [1.026, 8.256, 18.605], [2.662, 5.37, 22.82], [1.099, 1.68, 18.809], [4.768, 10.454, 16.53], [5.893, 1.338, 18.608], [6.16, 3.93, 21.294], [6.163, 0.118, 22.826], [0.909, 1.264, 22.399], [7.909, 10.297, 21.005], [0.897, 10.276, 18.006], [3.146, 1.238, 18.709], [9.874, 3.757, 19.21], [9.548, 4.789, 13.089], [4.28, 2.995, 18.651], [0.727, 5.076, 18.519], [7.911, 6.52, 22.39], [4.408, 7.768, 20.812], [0.911, 10.299, 20.998], [7.721, 7.908, 14.879], [2.66, 2.56, 22.774], [7.906, 2.52, 20.814], [7.606, 6.216, 16.271], [7.808, 2.28, 18.677], [6.163, 7.81, 22.767], [7.91, 1.268, 22.398], [4.412, 10.295, 21.011], [2.661, 3.928, 21.298], [9.55, 1.185, 18.817], [2.325, 3.668, 19.129], [1.067, 7.851, 16.703], [5.811, 8.481, 15.056], [6.161, 9.182, 21.295], [9.66, 9.184, 21.284], [4.241, 6.983, 18.784], [4.598, 10.22, 18.49], [1.494, 3.236, 14.466], [4.412, 6.515, 22.395], [2.655, 7.813, 22.765], [9.653, 2.564, 22.776], [7.907, 7.77, 20.805], [8.233, 4.811, 14.889], [7.83, 3.639, 17.27], [9.662, 5.375, 22.818], [4.41, 5.044, 21.004], [4.309, 5.147, 18.024], [9.661, 7.815, 22.755], [0.979, 8.606, 14.943], [4.408, 2.516, 20.815], [2.66, 9.181, 21.29], [6.364, 6.458, 18.585], [6.623, 3.852, 15.018], [0.651, 4.814, 16.56], [10.326, 10.152, 15.6], [8.059, 7.55, 18.587], [9.662, 0.12, 22.816], [6.161, 5.368, 22.818], [9.532, 9.045, 19.091], [2.204, 6.508, 18.846], [6.218, 4.836, 17.244], [2.656, 0.118, 22.819], [6.084, 9.028, 19.2], [7.91, 5.047, 21.002], [0.913, 7.769, 20.801], [6.158, 2.561, 22.769], [9.659, 3.932, 21.299], [6.187, 3.782, 19.192], [8.277, 8.724, 16.902], [6.192, 1.772, 15.859], [2.907, 9.008, 19.211], [3.709, 0.237, 12.228], [9.49, 6.964, 12.445], [9.964, 1.743, 12.339], [1.098, 7.789, 12.705], [9.765, 7.584, 14.63], [9.642, 3.221, 15.054], [9.465, 10.294, 17.275], [3.038, 8.94, 14.979], [0.152, 3.302, 13.101], [7.649, 6.346, 13.682]]}, "structure_after_r2SCAN": {"cell_angstrom": [10.5, 10.5, 28.0], "elements": "O Si O O O Si Si Si Si O O Si O O Si O O Si O O O Si O O O O O Si Si Si O O O O O Si O Si O Si O O O Si Si O O O Si Si O O Si O Si O O O O O O Si O O Si O O O O O O Si Hf O O Hf O Hf O Hf O O Hf O Hf O O O O O Hf Hf Hf O O Hf O O O Hf O Hf O Hf O O O O Hf Hf Hf Hf O Hf O O O Hf O O O O O Hf O Hf O O O O Hf O O O O Hf O O O O O Hf O O Lu O O Lu O O O O Nb O Nb O", "tags": "000101101000011110101101111000110100010111000001100111101000011001010111222211211122221111112221221122221111221112222112212122111112211121222211111111111111", "positions_angstrom": [[9.705, 2.914, 5.256], [5.353, 4.503, 6.667], [2.316, 9.972, 5.78], [6.279, 3.752, 10.528], [0.91, 6.389, 7.596], [4.434, 8.885, 15.712], [5.2, 0.523, 12.739], [0.956, 6.766, 5.997], [2.162, 7.343, 11.565], [6.154, 0.969, 7.862], [7.594, 1.298, 5.694], [10.492, 2.656, 8.406], [0.578, 3.699, 7.311], [7.444, 8.751, 10.14], [5.058, 2.758, 10.84], [1.547, 7.234, 10.042], [2.31, 10.073, 10.069], [9.18, 1.547, 6.032], [4.958, 9.934, 9.998], [6.654, 5.392, 6.287], [5.328, 0.783, 14.267], [3.626, 9.721, 10.921], [1.204, 1.643, 8.784], [0.926, 2.188, 16.914], [4.942, 3.068, 16.75], [5.684, 1.852, 11.975], [4.305, 8.015, 17.133], [7.882, 5.614, 7.293], [3.874, 9.891, 6.317], [2.011, 6.292, 8.782], [8.027, 0.892, 16.869], [6.362, 6.343, 9.874], [5.508, 2.968, 6.15], [2.59, 5.826, 11.951], [10.183, 0.298, 5.683], [0.75, 9.684, 6.246], [4.953, 0.424, 5.614], [7.729, 7.246, 9.603], [9.308, 1.839, 7.631], [2.532, 4.494, 11.045], [10.308, 0.049, 10.212], [3.832, 3.648, 11.354], [0.666, 5.363, 5.174], [6.073, 1.426, 6.296], [3.725, 6.947, 6.479], [9.153, 5.271, 6.448], [5.13, 4.514, 8.288], [2.249, 4.832, 9.475], [0.632, 3.282, 15.797], [10.303, 4.247, 5.989], [4.221, 5.457, 6.022], [9.695, 2.658, 9.901], [1.073, 0.08, 9.199], [8.368, 8.766, 12.702], [6.328, 4.817, 9.355], [3.804, 10.355, 7.881], [8.02, 0.587, 11.096], [2.442, 7.147, 5.543], [4.506, 8.368, 6.242], [0.769, 9.697, 7.879], [0.193, 8.203, 5.78], [7.527, 9.573, 11.545], [6.114, 9.768, 12.293], [7.91, 7.113, 7.943], [4.909, 0.551, 8.831], [3.509, 8.216, 11.473], [7.689, 4.542, 8.514], [4.489, 1.926, 9.57], [3.37, 6.848, 8.076], [1.285, 3.62, 11.607], [8.965, 6.668, 10.425], [9.447, 1.284, 10.806], [0.928, 6.399, 22.337], [0.92, 2.397, 20.769], [0.928, 4.922, 20.953], [4.426, 1.145, 22.349], [9.877, 6.476, 18.584], [1.043, 8.153, 18.548], [2.677, 5.249, 22.769], [1.115, 1.58, 18.766], [4.743, 10.335, 16.483], [5.899, 1.259, 18.495], [6.175, 3.808, 21.243], [6.178, -0.003, 22.776], [0.924, 1.142, 22.349], [7.924, 10.176, 20.955], [0.904, 10.178, 17.968], [3.161, 1.143, 18.662], [9.891, 3.637, 19.16], [9.642, 4.733, 13.044], [4.298, 2.905, 18.59], [0.751, 4.973, 18.469], [7.926, 6.398, 22.34], [4.422, 7.646, 20.762], [0.926, 10.177, 20.948], [7.717, 7.806, 14.823], [2.674, 2.439, 22.724], [7.921, 2.399, 20.764], [7.605, 6.119, 16.202], [7.851, 2.208, 18.611], [6.178, 7.688, 22.717], [7.925, 1.147, 22.348], [4.427, 10.173, 20.96], [2.676, 3.807, 21.248], [9.566, 1.079, 18.779], [2.333, 3.567, 19.084], [1.049, 7.784, 16.653], [5.81, 8.387, 15.009], [6.176, 9.06, 21.245], [9.675, 9.063, 21.234], [4.256, 6.882, 18.733], [4.601, 10.128, 18.443], [1.55, 3.13, 14.435], [4.426, 6.393, 22.344], [2.67, 7.691, 22.714], [9.668, 2.443, 22.725], [7.922, 7.648, 20.754], [8.255, 4.707, 14.833], [7.876, 3.594, 17.232], [9.677, 5.254, 22.767], [4.425, 4.922, 20.954], [4.322, 5.048, 17.997], [9.676, 7.694, 22.704], [0.956, 8.542, 14.889], [4.422, 2.395, 20.764], [2.674, 9.059, 21.24], [6.379, 6.372, 18.53], [6.683, 3.706, 14.96], [0.697, 4.724, 16.511], [10.316, 10.089, 15.558], [8.08, 7.439, 18.525], [9.677, -0.001, 22.765], [6.176, 5.247, 22.768], [9.536, 8.941, 19.034], [2.211, 6.407, 18.784], [6.23, 4.746, 17.192], [2.671, -0.003, 22.768], [6.085, 8.935, 19.152], [7.925, 4.926, 20.952], [0.928, 7.648, 20.751], [6.173, 2.44, 22.718], [9.674, 3.81, 21.248], [6.206, 3.681, 19.14], [8.279, 8.63, 16.854], [6.168, 1.647, 15.858], [2.925, 8.9, 19.161], [3.691, 0.21, 12.199], [9.5, 6.901, 12.41], [9.951, 1.683, 12.335], [1.073, 7.838, 12.667], [9.77, 7.485, 14.603], [9.687, 3.14, 15.009], [9.474, 10.192, 17.244], [3.028, 8.824, 14.922], [0.211, 3.222, 13.062], [7.668, 6.249, 13.623]]}, "run_times": ["melt and quench of 2 cells with the learned potential PET-MAD, 64 runs (156 atoms): 2,317 to 8,830 s each on 4 vCPUs (AMD EPYC, Intel Xeon).", "r²SCAN relaxation, 128 runs (156 atoms): 82 to 700 s each on 16 vCPUs (AMD EPYC, Intel Xeon).", "HSE06 single point, 4 runs (156 atoms): 394 to 645 s each on 16 vCPUs (AMD EPYC, Intel Xeon)."]}